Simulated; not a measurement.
{"material": "A free film of polar orthorhombic (Pca2₁) HfO2 with (111) faces, 10 layers of cations thick, at its crystal's own lattice, with 1 × (OH⁻ added on the polarisation's positive face and H⁺ added on its negative one) in the cell", "series": ["A free film of polar orthorhombic (Pca2₁) HfO2 with (111) faces, at its crystal's own lattice, with 1 × (OH⁻ added on the polarisation's positive face and H⁺ added on its negative one) in the cell. What changes is the thickness.", "A free film of polar orthorhombic (Pca2₁) HfO2 with (111) faces, 10 layers of cations thick, at its crystal's own lattice. What changes is what cancels the polarisation's bound charge.", "A free film of a compound in the phase polar orthorhombic (Pca2₁) with (111) faces, 10 layers of cations thick, at its crystal's own lattice, with 1 × (OH⁻ added on the polarisation's positive face and H⁺ added on its negative one) in the cell. What changes is the compound."], "method": "Plane-wave PAW DFT in VASP 6.6.1, with static nuclei and a 600 eV cutoff, on a neutral periodic film of Hf40O81H2 with 14 Å of vacuum and a dipole correction. It was cut from the crystal's r²SCAN+rVV10 structure (indexed on a cell of 5.225, 5.015 and 5.038 Å at 90.0°, 90.0° and 90.0°), with a face of 7.108 × 7.242 Å at 60.8°. Energies are on a 1×2 k-mesh that is shifted off Γ. Levels are on a 2×2 one with Γ, which can miss a band's edge, and so are HSE06's energies, as differences from r²SCAN+rVV10's. One-shot HSE06 is HSE06's energy and levels on r²SCAN+rVV10's orbitals, without self-consistency. There is no vibrational energy, substrate or electrode. The learned potential PET-MAD, with an electrostatic term of ours, relaxed 792 arrangements of a face on 1 cut of the crystal, with the inside held, and then 48 whole films. It also relaxed 2 starts made from the forms that like films take at another thickness or strain, in a smaller cell or in a like compound. With steps from PET-MAD, r²SCAN+rVV10 relaxed 3 structures, and this is the lowest that keeps the phase. The others ended +0.00 and +0.14 eV from it. No larger cell was searched, and no other phase unless this film or a like one fell into it. Every atom was free, with no symmetry. The other functionals' values are single points on that structure and on its crystal's. By our own marks, a film keeps its phase if at most a twentieth of its middle layers' bonds break, as few are new, and as vectors they lie within 0.35 Å of the crystal's on average. A bond that moves by over 1.2 Å counts as broken.", "known_errors": ["We have no measured energy for this sort of ending.", "The crystals' ionisation energies in HSE06, one-shot or self-consistent, against 9 from photoemission on oxides and GaN: 7% off on average (our mark is 10%), and 3 are too large in size; the changes between them are 71% off (mark 50%), and 24 of 27 go the right way. This missed our marks.", "A search with twice the effort, from another seed, found a lower form, by over 0.02 J/m², in 3 of 34 films with an ending or moved ions that keep their phase. The largest gain was 0.09 J/m², or 8% of their mean surface energy.", "The records give the forms so found, but a film with no such start may have missed as much.", "With hydrogen on the faces, the levels depend on which of several nearly tied arrangements is lowest. In 33 of our first 94 watered films with several forms, those within 0.1 eV of each other differed by over 0.5 eV in the vacuum's step, and by up to 1.9 eV, or 30% of an ionisation energy.", "In PBEsol, Quantum ESPRESSO's energies for each area differ from VASP's by 1.1% on average, in 82 of our bare films.", "On average over the 348 of our bare HfO2 films that had both, one-shot HSE06 differs from self-consistent HSE06 by 0.3% in the energy for each area, +0.05 eV (+0.6%) in the ionisation energy and +0.13 eV (+2.5%) in the gap.", "Another code, our DFT code, with its own PAW files, puts the polar, antipolar and tetragonal crystals' r²SCAN+rVV10 energies over the monoclinic's within 2.1 meV per cation of VASP's, and within 3.5%."], "thickness_at_the_crystal's_density_nm": 2.94, "r²SCAN+rVV10_phase": "Of the 137 bonds that its middle has as cut, it has broken 0, and it has made 0 new. As vectors they lie 0.01 Å from the crystal's. The coordination there is 6.8. So it keeps its phase.", "energies": {"about": "The film's energy over that of its crystal and the gases, for the area of its two faces, so it's their mean. The cell takes up 1 H2O, as free molecules at 0 K.", "surface_energy_J_per_m2": {"r²SCAN+rVV10": 1.285, "r²SCAN": 1.061, "PBEsol": 0.999, "LDA": 1.172, "one-shot HSE06": 0.971, "spread_as_percent_of_the_main_value": 24}, "the_compound's_usual_phase": "monoclinic (P2₁/c)", "the_film's_energy_over_that_phase's_crystal_and_the_gases_meV_per_cation": {"r²SCAN+rVV10": 224.9, "r²SCAN": 210.4, "PBEsol": 200.0, "LDA": 212.8, "one-shot HSE06": 208.0}, "its_own_crystal's_part_of_that_meV_per_cation": {"r²SCAN+rVV10": 44.8, "r²SCAN": 61.7, "PBEsol": 60.0, "LDA": 48.6, "one-shot HSE06": 71.9}, "energy_of_the_change_from_the_bare_film_eV": {"for": "each pair of charges", "r²SCAN+rVV10": -3.778, "r²SCAN": -3.483, "PBEsol": -3.4, "LDA": -3.879, "one-shot HSE06": -3.055, "methods_agree_on_the_sign": "yes"}}, "r²SCAN+rVV10_stress": {"about": "The film's stress beyond its crystal's, as the mean of its two faces. It's positive where a face would shrink, and x is along the cell's first axis.", "surface_stress_N_per_m": {"xx": 5.73, "yy": 3.12, "xy": 0.08}}, "r²SCAN+rVV10_polarisation": {"the_crystal's_bound_charge_by_formal_charges": "0.91 e on each face of the cell (33 μC/cm²), positive on the bottom", "opposite_charge_of_the_moved_ions_e": 1, "cations'_mean_shift_against_the_anions_along_x_y_and_the_normal_A": {"in_the_crystal": [0.204, -0.114, -0.168], "in_the_film's_middle": [0.204, -0.115, -0.18]}, "about_that_shift": "The film's is the crystal's, plus the mean change in each middle cation's offset from the centre of the 8 anions that are its nearest in the unstrained crystal.", "that_shift_in_the_middle_along_the_crystal's_as_percent_of_it": 103}, "levels_eV": {"the_top's_vacuum_over_the_bottom's": {"r²SCAN+rVV10": -0.84, "r²SCAN": -0.84, "PBEsol": -0.76, "LDA": -0.73}, "about_the_edges": "Against the vacuum beside each face. The film's own edges are its last filled and first empty levels, wherever in the film they lie. The crystal's edges are those of the bulk, placed by the mean potential at the middle layers' cations, so they leave out surface states and confinement.", "the_film's_own_edges": {"r²SCAN+rVV10": {"top": {"ionisation_energy": 5.68, "electron_affinity": 1.56}, "bottom": {"ionisation_energy": 6.52, "electron_affinity": 2.4}, "gap": 4.12}, "one-shot HSE06": {"top": {"ionisation_energy": 6.45, "electron_affinity": 1.06}, "bottom": {"ionisation_energy": 7.29, "electron_affinity": 1.91}, "gap": 5.38}}, "the_crystal's_edges": {"r²SCAN+rVV10": {"top": {"ionisation_energy": 6.35, "electron_affinity": 1.37}, "bottom": {"ionisation_energy": 7.19, "electron_affinity": 2.22}, "gap": 4.98}, "one-shot HSE06": {"top": {"ionisation_energy": 7.1, "electron_affinity": 0.87}, "bottom": {"ionisation_energy": 7.95, "electron_affinity": 1.72}, "gap": 6.23}}, "change_in_the_crystal's_ionisation_energy_from_the_bare_film_as_the_faces'_mean": {"r²SCAN+rVV10": -0.63, "one-shot HSE06": -0.64, "methods_agree_on_the_sign": "yes"}}, "r²SCAN+rVV10_structure": {"about": "Coordinations are Hoppe's effective ones, with their weighted bond lengths. An anion's charge is Bader's, with its hydrogens'. A face's anions are those down to 1.2 Å under its outer layer of cations.", "space_group_within_0.05_A": "P1", "its_cut_leaves_two_like_faces": false, "the_crystal": {"coordination": 6.8, "bond_A": 2.131, "bader_charge_e": 2.67, "anions": ["4 O on 3 cations at 2.10 Å, -1.32 e", "4 O on 4 cations at 2.17 Å, -1.34 e"]}, "layers_of_cations_from_the_top": {"coordination": [5.9, 6.8, 6.8, 6.8, 6.8, 6.8, 6.8, 6.8, 6.8, 6.1], "bond_A": [2.109, 2.13, 2.131, 2.131, 2.131, 2.131, 2.131, 2.132, 2.131, 2.135], "bader_charge_e": [2.64, 2.67, 2.66, 2.66, 2.66, 2.66, 2.66, 2.67, 2.66, 2.64]}, "spacings_between_them_A": [2.927, 2.943, 2.938, 2.939, 2.938, 2.938, 2.937, 2.933, 2.95], "their_changes_from_the_crystal's_percent": [-0.4, 0.1, 0.0, 0.0, 0.0, 0.0, 0.0, -0.2, 0.4], "each_face's_anions_and_any_foreign_ones_inside": {"top": ["1 O on 2 cations at 2.00 Å, -1.28 e", "4 O on 3 cations at 2.14 Å, -1.33 e", "2 O on 4 cations at 2.17 Å, -1.33 e", "1 OH on 2 cations at 2.19 Å, -0.70 e"], "bottom": ["1 O on 2 cations at 2.02 Å, -1.28 e", "4 O on 3 cations at 2.16 Å, -1.33 e", "2 O on 4 cations at 2.18 Å, -1.34 e", "1 OH on 2 cations at 2.25 Å, -0.68 e"]}, "cell_A": [[7.108, 0.0, 0.0], [3.538, 6.319, 0.0], [0.0, 0.0, 44.5]], "fractional_positions": {"H": "0.9906 0.8869 0.8425; 0.3757 0.8371 0.1575", "O": "0.9433 0.8411 0.8253; 0.4339 0.5475 0.8172; 0.0076 0.4418 0.8121; 0.4894 0.9177 0.8110; 0.8404 0.2207 0.8017; 0.3672 0.2677 0.7836; 0.8296 0.7632 0.7761; 0.2041 0.8523 0.7752; 0.6280 0.5319 0.7578; 0.0954 0.2315 0.7507; 0.6868 0.1248 0.7483; 0.1705 0.5752 0.7454; 0.5001 0.9195 0.7342; 0.0276 0.9450 0.7176; 0.4925 0.4416 0.7106; 0.8735 0.5324 0.7088; 0.2820 0.2158 0.6912; 0.7490 0.9231 0.6855; 0.3478 0.8074 0.6827; 0.8307 0.2602 0.6790; 0.1598 0.6027 0.6682; 0.6889 0.6279 0.6516; 0.1514 0.1215 0.6441; 0.5295 0.2193 0.6428; 0.9402 0.8980 0.6254; 0.4083 0.6081 0.6195; 0.0089 0.4897 0.6166; 0.4913 0.9436 0.6130; 0.8196 0.2864 0.6022; 0.3488 0.3118 0.5855; 0.8116 0.8047 0.5781; 0.1892 0.9025 0.5767; 0.5998 0.5815 0.5594; 0.0683 0.2915 0.5534; 0.6691 0.1729 0.5506; 0.1512 0.6272 0.5470; 0.4794 0.9698 0.5362; 0.0088 0.9953 0.5195; 0.4717 0.4880 0.5121; 0.8489 0.5860 0.5107; 0.2597 0.2649 0.4934; 0.7281 0.9750 0.4874; 0.3291 0.8563 0.4846; 0.8111 0.3106 0.4809; 0.1394 0.6533 0.4702; 0.6688 0.6787 0.4535; 0.1316 0.1714 0.4461; 0.5085 0.2696 0.4446; 0.9194 0.9483 0.4274; 0.3880 0.6584 0.4214; 0.9891 0.5395 0.4185; 0.4709 0.9941 0.4149; 0.7994 0.3366 0.4042; 0.3286 0.3622 0.3874; 0.7916 0.8547 0.3801; 0.1680 0.9531 0.3787; 0.5796 0.6316 0.3614; 0.0476 0.3424 0.3552; 0.6493 0.2226 0.3526; 0.1305 0.6771 0.3488; 0.4587 0.0206 0.3385; 0.9883 0.0457 0.3215; 0.4520 0.5369 0.3142; 0.8238 0.6383 0.3123; 0.2399 0.3142 0.2950; 0.7045 0.0282 0.2896; 0.3127 0.9060 0.2870; 0.7912 0.3606 0.2826; 0.1158 0.7042 0.2745; 0.6486 0.7285 0.2541; 0.1086 0.2219 0.2478; 0.4868 0.3213 0.2456; 0.8866 0.0002 0.2306; 0.3386 0.7335 0.2271; 0.9781 0.5874 0.2202; 0.4427 0.0479 0.2167; 0.7602 0.4056 0.2027; 0.3087 0.4002 0.1857; 0.7718 0.8959 0.1819; 0.0748 0.0525 0.1816; 0.4347 0.7185 0.1711", "Hf": "0.6781 0.5783 0.8004; 0.6831 0.0523 0.7951; 0.1700 0.5983 0.7948; 0.1687 0.1289 0.7938; 0.3622 0.2567 0.7331; 0.3462 0.7459 0.7321; 0.8414 0.7959 0.7293; 0.8274 0.2876 0.7265; 0.0224 0.9365 0.6675; 0.0105 0.4253 0.6649; 0.4986 0.4834 0.6632; 0.4882 0.9701 0.6608; 0.6820 0.6206 0.6015; 0.6701 0.1092 0.5991; 0.1597 0.1656 0.5971; 0.1477 0.6542 0.5947; 0.3423 0.3039 0.5354; 0.3301 0.7924 0.5330; 0.8195 0.8492 0.5311; 0.8077 0.3374 0.5287; 0.0022 0.9873 0.4694; 0.9901 0.4759 0.4670; 0.4795 0.5325 0.4650; 0.4676 0.0210 0.4627; 0.6620 0.6707 0.4034; 0.6500 0.1593 0.4010; 0.1394 0.2161 0.3990; 0.1275 0.7042 0.3966; 0.3223 0.3535 0.3373; 0.3101 0.8426 0.3351; 0.7998 0.8986 0.3331; 0.7875 0.3872 0.3305; 0.9831 0.0343 0.2715; 0.9685 0.5291 0.2687; 0.4571 0.5821 0.2673; 0.4483 0.0711 0.2648; 0.6383 0.7296 0.2051; 0.1190 0.2709 0.2028; 0.6317 0.2008 0.2026; 0.1199 0.7676 0.1966"}}, "run_times": ["a crystal's r²SCAN+rVV10 relaxation in VASP, with steps from PET-MAD (12 atoms): 430 s on 8 vCPUs (AMD EPYC).", "a search of the faces with the learned potential PET-MAD, 5 runs (120 to 123 atoms): 342 to 638 s each on 16 vCPUs (AMD EPYC, Intel Xeon).", "a film's r²SCAN+rVV10 relaxation in VASP, with steps from PET-MAD, 13 runs (120 to 123 atoms): 775 to 12,545 s each on 32 vCPUs (AMD EPYC, Intel Xeon).", "relaxations with the learned potential PET-MAD, 4 runs (120 to 123 atoms): 63 to 185 s each on 8 vCPUs (AMD EPYC, Intel Xeon).", "a film's single points in VASP, in r²SCAN+rVV10, r²SCAN, PBEsol and the LDA, with Bader's charges by critic2, 2 runs (120 to 123 atoms): 3,943 to 5,935 s each on 32 vCPUs (AMD EPYC).", "a film's one-shot HSE06 single point in VASP, after one in r²SCAN+rVV10, 2 runs (120 to 123 atoms): 4,675 to 9,824 s each on 32 vCPUs (AMD EPYC, Intel Xeon).", "a crystal's single points in VASP, in r²SCAN+rVV10, r²SCAN, PBEsol and the LDA, with Bader's charges by critic2, 2 runs (12 atoms): 207 to 257 s each on 8 vCPUs (AMD EPYC).", "a crystal's one-shot HSE06 single point in VASP, after one in r²SCAN+rVV10, 3 runs (12 atoms): 124 to 188 s each on 8 vCPUs (AMD EPYC).", "a crystal's r²SCAN+rVV10 relaxation in VASP, with steps from PET-MAD (12 atoms): 473 s on 16 vCPUs (AMD EPYC).", "a crystal's single points in VASP, in r²SCAN+rVV10, r²SCAN, PBEsol and the LDA, with Bader's charges by critic2 (12 atoms): 176 s on 16 vCPUs (AMD EPYC).", "a molecule's r²SCAN+rVV10 relaxation in VASP, and its single points in the other functionals (3 atoms): 457 s on 16 vCPUs (AMD EPYC)."]}